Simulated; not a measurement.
{"material": "HfNi₂Ga on diamond(110)", "family": "contacts to diamond", "design": {"semiconductor": "diamond", "face": "(110)", "contact": "HfNi2Ga", "termination": null}, "name": "HfNi₂Ga on diamond(110)", "semiconductor": "diamond", "semiconductor_face": "(110)", "contact": "HfNi2Ga", "contact_structure": "relaxed from COD 1523077", "contact_space_group": "Fm-3m", "spin": "none, so any magnetic order is left out", "terminating_element": null, "segregated_element": null, "method": "Periodic cells of alternating semiconductor and contact, each with two interfaces and its own orientation of the contact, which takes the strain. The learned potential PET-MAD chose each cell's endings and arrangement. Our DFT code then relaxed all but the semiconductor's middle in r²SCAN (PAW, 480 eV). A barrier joins r²SCAN's Fermi level to the bulk's HSE06 band edges through the electrostatic potential in that middle, with spin–orbit coupling in the valence edge. It and the interface energy are means of the cell's two interfaces. The interface energy is against the bulk semiconductor and the strained contact, whose strain energy is the learned potential's, at the chemical potentials given, which are in the middle of any range that is left free, and against the pure element for any added atoms. That with no reservoir has each cell at the potentials that favour it least, of those that the two crystals allow. A relaxation has settled once its forces are under 0.12 eV/Å and the next step promises under 0.03 eV, or once they are under 0.35 eV/Å and two steps have gained under 0.03 eV.", "check_against_measurements": {"summary": "This method failed its comparison with measurements on such contacts. Against published hole barriers of 38 contacts on bare or terminated diamond, it was 0.62 eV off (root mean square), and 0.31 eV too high on average. The difference between two contacts or terminations was 0.66 eV off, which ties with the 0.67 eV of predicting none. Compounds and interface energies are unchecked. That comparison came before terminated faces were made to keep their order, and a rerun of most of those cases was no better. The calculated gap is 5.30 eV, against a measured 5.47 (as quoted by Baumann and Nemanich, Journal of Applied Physics 83, 2072, 1998). So these values are this method's, and aren't known to be a real contact's.", "properties": {}}, "notes": ["every interface is clean and at 0 K; the search lets the outer 3 to 4 Å of each crystal mix, which for a reactive metal can take up most or all of the contact, as that may be only 11 Å thick", "the search is short and can miss the lowest arrangement, and the barriers have no image lowering or band bending", "the k-mesh is shifted to leave out the zone's centre, so states at a band's very edge aren't sampled; a negative barrier means that the Fermi level lies in the band, and its size is rough", "VASP supplied the band edges' small steps from the k-mesh to the true extrema, and the spin–orbit shift"], "electron_barrier_eV": 4.32, "hole_barrier_eV": 0.98, "hse06_band_gap_eV": 5.3, "interface_energy_J_per_m2": 3.53, "interface_energy_with_no_reservoir_J_per_m2": 3.7, "values_are": "means over the cells", "cells_without_a_result": 0, "barrier_standard_error_eV": 0.18, "barrier_standard_error_is": "from these cells' scatter", "chemical_potentials_against_the_elements_eV": {"C": 0.0, "Hf": -0.74, "Ni": -0.37, "Ga": -0.74}, "cells": [{"contact_face": "(100)", "contact_strains_percent": [2.4, -3.5], "area_angstrom2": 53.8, "formula": "C144Ga15Hf15Ni24", "electron_barrier_eV": 4.5, "hole_barrier_eV": 0.8, "interface_energy_J_per_m2": 3.48, "k_mesh": [6, 2, 1], "largest_force_eV_per_angstrom": 0.208, "relaxation_settled": true, "thickest_mixed_layer_angstrom": 0.0, "contact_atoms": 54, "contact_atoms_over_3.6_angstrom_from_the_semiconductors": 38, "structure_from_the_learned_potential": {"lattice_angstrom": [[2.518, 3.561, 0.0], [-10.071, 7.121, 0.0], [4.626, -4.129, 29.753]], "species": ["Ga", "Hf", "Ga", "Ga", "Hf", "Hf", "Ni", "Ni", "Ni", "Ni", "Ni", "Ni", "Ga", "Ga", "Hf", "Ga", "Hf", "Hf", "C", "C", "C", "C", "C", "C", "C", "C", "C", "C", "C", "C", "C", "C", "C", "C", "C", "C", "C", "C", "C", "C", "C", "C", "C", "C", "C", "C", "C", "C", "C", "C", "C", "C", "C", "C", "C", "C", "C", "C", "C", "C", "C", "C", "C", "C", "C", "C", "C", "C", "C", "C", "C", "C", "C", "C", "C", "C", "C", "C", "C", "C", "C", "C", "C", "C", "C", "C", "C", "C", "C", "C", "C", "C", "C", "C", "C", "C", "C", "C", "C", "C", "C", "C", "C", "C", "C", "C", "C", "C", "C", "C", "C", "C", "C", "C", "C", "C", "C", "C", "C", "C", "C", "C", "C", "C", "C", "C", "C", "C", "C", "C", "C", "C", "C", "C", "C", "C", "C", "C", "C", "C", "C", "C", "C", "C", "C", "C", "C", "C", "C", "C", "C", "C", "C", "C", "C", "C", "C", "C", "C", "C", "C", "C", "Hf", "Hf", "Ga", "Ga", "Hf", "Ga", "Ni", "Ni", "Ni", "Ni", "Ni", "Ni", "Hf", "Hf", "Ga", "Ga", "Hf", "Ga", "Ni", "Ni", "Ni", "Ni", "Ni", "Ni", "Ga", "Ga", "Ga", "Hf", "Hf", "Hf", "Ni", "Ni", "Ni", "Ni", "Ni", "Ni"], "cartesian_positions_angstrom": [[-4.179, 6.14, -11.899], [-7.199, 5.488, -11.864], [-7.654, 8.411, -11.822], [-0.906, 3.601, -11.81], [-3.792, 3.067, -11.83], [-0.531, 0.667, -11.809], [-5.938, 7.233, -10.405], [-2.54, 4.853, -10.393], [-5.295, 4.537, -10.384], [0.774, 2.448, -10.29], [-8.981, 6.537, -10.287], [-2.31, 1.695, -10.25], [-7.164, 5.455, -8.952], [-3.832, 3.216, -8.816], [-4.079, 6.23, -8.814], [-0.544, 0.549, -8.715], [-7.598, 8.267, -8.651], [-1.049, 3.585, -8.616], [-2.515, 6.145, -6.941], [-2.527, 2.616, -6.936], [-7.558, 6.26, -6.936], [-1.251, 5.278, -6.932], [-1.238, 1.818, -6.928], [-6.31, 5.404, -6.909], [-6.301, 8.972, -6.903], [-7.568, 9.778, -6.88], [0.007, 2.652, -6.864], [1.256, 1.826, -6.87], [-5.042, 6.187, -6.859], [-3.79, 5.346, -6.852], [-3.782, 7.991, -5.706], [-2.519, 7.11, -5.702], [-3.772, 4.413, -5.68], [1.258, 4.45, -5.677], [0.001, 0.032, -5.67], [-2.517, 3.543, -5.673], [-7.548, 7.152, -5.674], [-5.044, 7.141, -5.669], [-6.296, 8.027, -5.674], [-1.254, 4.423, -5.656], [-8.806, 8.02, -5.657], [0.008, 3.564, -5.645], [-6.29, 5.339, -4.417], [-2.519, 6.225, -4.419], [-7.55, 6.231, -4.412], [-3.779, 5.332, -4.404], [-1.261, 5.332, -4.409], [-1.256, 1.782, -4.409], [-2.518, 2.663, -4.41], [-6.297, 8.905, -4.409], [-7.552, 9.801, -4.408], [-5.037, 6.235, -4.404], [1.262, 1.785, -4.396], [0.003, 2.676, -4.392], [-7.553, 7.121, -3.147], [-6.294, 8.011, -3.147], [-2.518, 7.121, -3.147], [-3.777, 4.451, -3.147], [-5.036, 7.121, -3.147], [-3.777, 8.011, -3.147], [-2.518, 3.561, -3.147], [-1.259, 4.451, -3.147], [-7.553, 10.682, -3.147], [-8.812, 8.011, -3.147], [0.0, 3.561, -3.147], [-1.259, 0.89, -3.147], [-6.294, 8.902, -1.888], [-7.553, 6.231, -1.888], [-3.777, 5.341, -1.888], [-2.518, 6.231, -1.888], [-6.294, 5.341, -1.888], [-5.036, 6.231, -1.888], [-1.259, 5.341, -1.888], [-2.518, 2.67, -1.888], [-8.812, 8.902, -1.888], [-7.553, 9.792, -1.888], [-1.259, 1.78, -1.888], [0.0, 2.67, -1.888], [-7.553, 7.121, -0.629], [-6.294, 8.011, -0.629], [-2.518, 7.121, -0.629], [-3.777, 4.451, -0.629], [-5.036, 7.121, -0.629], [-3.777, 8.011, -0.629], [-2.518, 3.561, -0.629], [-1.259, 4.451, -0.629], [-7.553, 10.682, -0.629], [-8.812, 8.011, -0.629], [0.0, 3.561, -0.629], [1.259, 4.451, -0.629], [-6.294, 8.902, 0.629], [-7.553, 6.231, 0.629], [-3.777, 5.341, 0.629], [-2.518, 6.231, 0.629], [-6.294, 5.341, 0.629], [-5.036, 6.231, 0.629], [-1.259, 5.341, 0.629], [-2.518, 2.67, 0.629], [-8.812, 8.902, 0.629], [-7.553, 9.792, 0.629], [-1.259, 1.78, 0.629], [0.0, 2.67, 0.629], [-7.553, 7.121, 1.888], [-6.294, 8.011, 1.888], [-2.518, 7.121, 1.888], [-3.777, 4.451, 1.888], [-5.036, 7.121, 1.888], [-3.777, 8.011, 1.888], [-2.518, 3.561, 1.888], [-1.259, 4.451, 1.888], [-7.553, 10.682, 1.888], [-8.812, 8.011, 1.888], [0.0, 3.561, 1.888], [1.259, 4.451, 1.888], [-6.294, 8.902, 3.147], [-7.553, 6.231, 3.147], [-3.777, 5.341, 3.147], [-2.518, 6.231, 3.147], [-6.294, 5.341, 3.147], [-5.036, 6.231, 3.147], [-1.259, 5.341, 3.147], [-2.518, 2.67, 3.147], [-8.812, 8.902, 3.147], [-7.553, 9.792, 3.147], [-1.259, 1.78, 3.147], [0.0, 2.67, 3.147], [-8.809, 8.012, 4.392], [-7.553, 7.123, 4.389], [-0.001, 3.556, 4.409], [1.263, 4.442, 4.413], [-6.299, 8.016, 4.409], [-3.78, 4.456, 4.41], [-3.772, 8.012, 4.417], [0.003, -0.002, 4.405], [-2.519, 3.554, 4.404], [-5.038, 7.127, 4.409], [-1.26, 4.449, 4.419], [-5.032, 3.554, 4.427], [-8.813, 8.903, 5.644], [-7.551, 6.242, 5.652], [0.006, 2.65, 5.655], [-6.295, 8.939, 5.663], [-6.292, 5.38, 5.673], [-1.256, 1.769, 5.676], [-7.561, 9.789, 5.673], [-3.782, 5.362, 5.677], [-5.036, 6.246, 5.678], [-2.513, 2.634, 5.678], [-1.261, 5.329, 5.714], [-2.524, 6.205, 5.708], [-2.526, 3.574, 6.848], [-3.78, 4.407, 6.86], [-7.544, 7.178, 6.856], [-8.798, 7.992, 6.863], [-6.301, 8.013, 6.874], [-5.045, 3.625, 6.899], [-5.038, 7.205, 6.894], [0.028, 0.036, 6.928], [0.016, 3.503, 6.928], [-6.29, 4.48, 6.93], [1.259, 4.398, 6.935], [-1.247, 4.364, 6.951], [0.218, 1.809, 8.616], [-6.331, 6.506, 8.647], [-6.84, 9.461, 8.711], [-0.045, 5.016, 8.814], [-2.811, 4.471, 8.813], [-3.365, 7.261, 8.955], [1.452, 3.488, 10.247], [-5.2, 8.33, 10.286], [-8.026, 7.802, 10.288], [-1.499, 6.334, 10.38], [-1.279, 3.08, 10.393], [-4.666, 5.482, 10.402], [-6.827, 9.592, 11.797], [-0.014, 4.855, 11.84], [0.358, 1.845, 11.81], [-6.39, 6.646, 11.812], [-3.402, 7.288, 11.856], [-2.909, 4.377, 11.897], [-8.074, 7.773, 13.252], [-4.667, 5.511, 13.27], [-1.305, 3.072, 13.296], [1.701, 3.769, 13.447], [-5.084, 8.49, 13.397], [-1.671, 6.127, 13.402], [-6.745, 9.639, 14.88], [-3.402, 7.276, 14.861], [-0.026, 4.914, 14.882], [-6.329, 6.687, 14.869], [-2.964, 4.344, 14.881], [0.425, 1.96, 14.873], [-5.05, 8.473, 16.321], [-1.71, 6.15, 16.33], [1.692, 3.76, 16.352], [-7.987, 7.844, 16.484], [-4.718, 5.416, 16.485], [-1.309, 3.126, 16.46]]}, "structure_relaxed_in_r2scan": {"lattice_angstrom": [[2.518, 3.561, 0.0], [-10.071, 7.121, 0.0], [4.612, -4.171, 29.69]], "species": ["Ga", "Hf", "Ga", "Ga", "Hf", "Hf", "Ni", "Ni", "Ni", "Ni", "Ni", "Ni", "Ga", "Ga", "Hf", "Ga", "Hf", "Hf", "C", "C", "C", "C", "C", "C", "C", "C", "C", "C", "C", "C", "C", "C", "C", "C", "C", "C", "C", "C", "C", "C", "C", "C", "C", "C", "C", "C", "C", "C", "C", "C", "C", "C", "C", "C", "C", "C", "C", "C", "C", "C", "C", "C", "C", "C", "C", "C", "C", "C", "C", "C", "C", "C", "C", "C", "C", "C", "C", "C", "C", "C", "C", "C", "C", "C", "C", "C", "C", "C", "C", "C", "C", "C", "C", "C", "C", "C", "C", "C", "C", "C", "C", "C", "C", "C", "C", "C", "C", "C", "C", "C", "C", "C", "C", "C", "C", "C", "C", "C", "C", "C", "C", "C", "C", "C", "C", "C", "C", "C", "C", "C", "C", "C", "C", "C", "C", "C", "C", "C", "C", "C", "C", "C", "C", "C", "C", "C", "C", "C", "C", "C", "C", "C", "C", "C", "C", "C", "C", "C", "C", "C", "C", "C", "Hf", "Hf", "Ga", "Ga", "Hf", "Ga", "Ni", "Ni", "Ni", "Ni", "Ni", "Ni", "Hf", "Hf", "Ga", "Ga", "Hf", "Ga", "Ni", "Ni", "Ni", "Ni", "Ni", "Ni", "Ga", "Ga", "Ga", "Hf", "Hf", "Hf", "Ni", "Ni", "Ni", "Ni", "Ni", "Ni"], "cartesian_positions_angstrom": [[-4.107, 6.287, -11.868], [-7.067, 5.646, -11.831], [-7.643, 8.494, -11.821], [-0.912, 3.68, -11.782], [-3.763, 3.198, -11.696], [-0.586, 0.695, -11.754], [-5.839, 7.464, -10.433], [-2.486, 4.956, -10.369], [-5.169, 4.791, -10.307], [0.692, 2.423, -10.307], [-8.927, 6.639, -10.381], [-2.244, 1.804, -10.197], [-7.078, 5.661, -8.955], [-3.803, 3.667, -8.52], [-3.986, 6.508, -8.781], [-0.452, 0.563, -8.627], [-7.557, 8.373, -8.665], [-0.99, 3.683, -8.571], [-2.496, 6.168, -6.924], [-2.529, 2.63, -6.92], [-7.561, 6.235, -6.921], [-1.249, 5.29, -6.91], [-1.238, 1.822, -6.921], [-6.314, 5.385, -6.894], [-6.297, 8.961, -6.892], [-7.569, 9.785, -6.885], [0.011, 2.655, -6.851], [1.24, 1.825, -6.877], [-5.046, 6.176, -6.88], [-3.782, 5.337, -6.892], [-3.785, 7.979, -5.702], [-2.518, 7.11, -5.688], [-3.776, 4.425, -5.679], [1.254, 4.446, -5.669], [-0.004, 0.024, -5.672], [-2.516, 3.555, -5.668], [-7.551, 7.154, -5.679], [-5.042, 7.123, -5.681], [-6.293, 8.019, -5.68], [-1.257, 4.437, -5.647], [-8.813, 8.015, -5.664], [-0.002, 3.571, -5.641], [-6.297, 5.338, -4.422], [-2.521, 6.224, -4.413], [-7.552, 6.232, -4.417], [-3.78, 5.337, -4.41], [-1.263, 5.336, -4.399], [-1.261, 1.786, -4.407], [-2.523, 2.664, -4.405], [-6.293, 8.905, -4.409], [-7.554, 9.792, -4.403], [-5.041, 6.227, -4.412], [1.258, 1.784, -4.399], [0.0, 2.669, -4.391], [-7.553, 7.121, -3.147], [-6.294, 8.011, -3.147], [-2.518, 7.121, -3.147], [-3.777, 4.451, -3.147], [-5.036, 7.121, -3.147], [-3.777, 8.011, -3.147], [-2.518, 3.561, -3.147], [-1.259, 4.451, -3.147], [-7.553, 10.682, -3.147], [-8.812, 8.011, -3.147], [0.0, 3.561, -3.147], [-1.259, 0.89, -3.147], [-6.294, 8.902, -1.888], [-7.553, 6.231, -1.888], [-3.777, 5.341, -1.888], [-2.518, 6.231, -1.888], [-6.294, 5.341, -1.888], [-5.036, 6.231, -1.888], [-1.259, 5.341, -1.888], [-2.518, 2.67, -1.888], [-8.812, 8.902, -1.888], [-7.553, 9.792, -1.888], [-1.259, 1.78, -1.888], [0.0, 2.67, -1.888], [-7.553, 7.121, -0.629], [-6.294, 8.011, -0.629], [-2.518, 7.121, -0.629], [-3.777, 4.451, -0.629], [-5.036, 7.121, -0.629], [-3.777, 8.011, -0.629], [-2.518, 3.561, -0.629], [-1.259, 4.451, -0.629], [-7.553, 10.682, -0.629], [-8.812, 8.011, -0.629], [0.0, 3.561, -0.629], [1.259, 4.451, -0.629], [-6.294, 8.902, 0.629], [-7.553, 6.231, 0.629], [-3.777, 5.341, 0.629], [-2.518, 6.231, 0.629], [-6.294, 5.341, 0.629], [-5.036, 6.231, 0.629], [-1.259, 5.341, 0.629], [-2.518, 2.67, 0.629], [-8.812, 8.902, 0.629], [-7.553, 9.792, 0.629], [-1.259, 1.78, 0.629], [0.0, 2.67, 0.629], [-7.553, 7.121, 1.888], [-6.294, 8.011, 1.888], [-2.518, 7.121, 1.888], [-3.777, 4.451, 1.888], [-5.036, 7.121, 1.888], [-3.777, 8.011, 1.888], [-2.518, 3.561, 1.888], [-1.259, 4.451, 1.888], [-7.553, 10.682, 1.888], [-8.812, 8.011, 1.888], [0.0, 3.561, 1.888], [1.259, 4.451, 1.888], [-6.294, 8.902, 3.147], [-7.553, 6.231, 3.147], [-3.777, 5.341, 3.147], [-2.518, 6.231, 3.147], [-6.294, 5.341, 3.147], [-5.036, 6.231, 3.147], [-1.259, 5.341, 3.147], [-2.518, 2.67, 3.147], [-8.812, 8.902, 3.147], [-7.553, 9.792, 3.147], [-1.259, 1.78, 3.147], [0.0, 2.67, 3.147], [-8.809, 8.012, 4.392], [-7.552, 7.125, 4.4], [-0.006, 3.556, 4.4], [1.254, 4.44, 4.402], [-6.293, 8.013, 4.405], [-3.78, 4.451, 4.414], [-3.773, 8.011, 4.417], [0.001, 0.007, 4.406], [-2.522, 3.556, 4.411], [-5.032, 7.125, 4.409], [-1.264, 4.444, 4.414], [-5.034, 3.559, 4.419], [-8.812, 8.915, 5.643], [-7.555, 6.237, 5.665], [0.001, 2.655, 5.648], [-6.298, 8.927, 5.675], [-6.293, 5.375, 5.679], [-1.258, 1.77, 5.666], [-7.556, 9.79, 5.668], [-3.781, 5.35, 5.683], [-5.036, 6.241, 5.682], [-2.516, 2.644, 5.682], [-1.259, 5.33, 5.689], [-2.523, 6.205, 5.705], [-2.526, 3.559, 6.892], [-3.788, 4.401, 6.881], [-7.572, 7.163, 6.88], [-8.798, 7.996, 6.851], [-6.311, 8.001, 6.886], [-5.051, 3.606, 6.9], [-5.037, 7.181, 6.896], [0.026, 0.039, 6.923], [0.009, 3.508, 6.91], [-6.298, 4.453, 6.921], [1.25, 4.405, 6.919], [-1.239, 4.387, 6.926], [0.262, 1.897, 8.57], [-6.301, 6.584, 8.665], [-6.754, 9.458, 8.629], [-0.033, 5.428, 8.527], [-2.734, 4.71, 8.79], [-3.305, 7.428, 8.958], [1.514, 3.577, 10.202], [-5.146, 8.418, 10.381], [-8.122, 7.765, 10.303], [-1.395, 6.546, 10.31], [-1.243, 3.148, 10.382], [-4.586, 5.671, 10.431], [-6.883, 9.595, 11.749], [-0.001, 4.949, 11.72], [0.346, 1.899, 11.789], [-6.394, 6.694, 11.812], [-3.291, 7.412, 11.829], [-2.856, 4.48, 11.876], [-8.129, 7.74, 13.227], [-4.563, 5.7, 13.26], [-1.259, 3.167, 13.289], [1.666, 3.815, 13.393], [-5.132, 8.47, 13.328], [-1.684, 6.101, 13.392], [-6.752, 9.666, 14.844], [-3.414, 7.307, 14.852], [0.008, 4.984, 14.847], [-6.36, 6.691, 14.839], [-2.987, 4.367, 14.86], [0.431, 1.986, 14.84], [-5.111, 8.486, 16.312], [-1.727, 6.144, 16.351], [1.702, 3.743, 16.318], [-7.933, 7.953, 16.453], [-4.803, 5.361, 16.453], [-1.209, 3.304, 16.399]]}}, {"contact_face": "(110)", "contact_strains_percent": [2.4, 2.4], "area_angstrom2": 26.9, "formula": "C72Ga7Hf7Ni14", "electron_barrier_eV": 4.14, "hole_barrier_eV": 1.15, "interface_energy_J_per_m2": 3.59, "k_mesh": [6, 4, 1], "largest_force_eV_per_angstrom": 0.278, "relaxation_settled": true, "thickest_mixed_layer_angstrom": 0.0, "contact_atoms": 28, "contact_atoms_over_3.6_angstrom_from_the_semiconductors": 20, "structure_from_the_learned_potential": {"lattice_angstrom": [[2.518, 3.561, 0.0], [-5.035, 3.561, 0.0], [1.252, -1.773, 29.85]], "species": ["Hf", "Ni", "Ga", "Ni", "Ga", "Ni", "Hf", "Ni", "C", "C", "C", "C", "C", "C", "C", "C", "C", "C", "C", "C", "C", "C", "C", "C", "C", "C", "C", "C", "C", "C", "C", "C", "C", "C", "C", "C", "C", "C", "C", "C", "C", "C", "C", "C", "C", "C", "C", "C", "C", "C", "C", "C", "C", "C", "C", "C", "C", "C", "C", "C", "C", "C", "C", "C", "C", "C", "C", "C", "C", "C", "C", "C", "C", "C", "C", "C", "C", "C", "C", "C", "Ni", "Hf", "Ni", "Ga", "Ni", "Ga", "Ni", "Hf", "Ni", "Ga", "Hf", "Ni", "Ni", "Ga", "Hf", "Ni", "Ni", "Ga", "Hf", "Ni"], "cartesian_positions_angstrom": [[-2.666, 6.818, -10.833], [-0.122, 2.464, -10.805], [-0.09, 5.072, -10.708], [-2.686, 4.029, -10.768], [-3.936, 4.937, -8.88], [-1.366, 6.102, -8.707], [-1.282, 3.359, -8.628], [1.397, 3.841, -8.339], [-1.254, 1.769, -6.932], [-1.271, 5.342, -6.912], [-2.54, 2.609, -6.902], [1.257, 1.813, -6.897], [0.02, 2.678, -6.876], [-2.526, 6.19, -6.876], [-3.78, 4.437, -5.674], [-1.271, 4.425, -5.674], [-2.529, 3.554, -5.675], [0.007, 0.015, -5.671], [1.268, 4.451, -5.66], [0.001, 3.573, -5.654], [-1.266, 5.334, -4.408], [1.264, 1.777, -4.409], [-2.525, 2.661, -4.408], [-2.515, 6.225, -4.408], [-1.258, 1.782, -4.409], [0.002, 2.673, -4.403], [-2.518, 3.561, -3.147], [-1.259, 4.451, -3.147], [-2.518, 7.121, -3.147], [-3.777, 4.451, -3.147], [0.0, 3.561, -3.147], [-1.259, 0.89, -3.147], [-1.259, 5.341, -1.888], [-2.518, 2.67, -1.888], [-3.777, 5.341, -1.888], [-2.518, 6.231, -1.888], [-1.259, 1.78, -1.888], [0.0, 2.67, -1.888], [-2.518, 3.561, -0.629], [-1.259, 4.451, -0.629], [-2.518, 7.121, -0.629], [-3.777, 4.451, -0.629], [0.0, 3.561, -0.629], [1.259, 4.451, -0.629], [-1.259, 5.341, 0.629], [-2.518, 2.67, 0.629], [-3.777, 5.341, 0.629], [-2.518, 6.231, 0.629], [-1.259, 1.78, 0.629], [0.0, 2.67, 0.629], [-2.518, 3.561, 1.888], [-1.259, 4.451, 1.888], [-2.518, 7.121, 1.888], [-3.777, 4.451, 1.888], [0.0, 3.561, 1.888], [1.259, 4.451, 1.888], [-1.259, 5.341, 3.147], [-2.518, 2.67, 3.147], [-3.777, 5.341, 3.147], [-2.518, 6.231, 3.147], [-1.259, 1.78, 3.147], [0.0, 2.67, 3.147], [-3.772, 4.457, 4.402], [-2.512, 3.561, 4.41], [-1.254, 4.453, 4.408], [0.007, 0.005, 4.409], [-0.002, 3.562, 4.411], [1.26, 4.447, 4.413], [1.268, 1.796, 5.653], [-2.503, 6.234, 5.663], [-0.002, 2.651, 5.68], [-1.248, 5.362, 5.674], [-2.515, 2.663, 5.677], [-1.265, 1.778, 5.68], [-3.75, 4.464, 6.875], [-1.262, 4.416, 6.879], [-2.513, 3.605, 6.894], [1.246, 4.394, 6.907], [-0.007, 3.574, 6.916], [-5.021, 3.56, 6.926], [-2.362, 5.629, 8.333], [-0.015, 1.592, 8.631], [-0.088, 4.328, 8.715], [-2.672, 3.166, 8.88], [-1.432, 2.248, 10.766], [1.166, 3.298, 10.717], [-3.906, 4.244, 10.818], [-1.411, 5.043, 10.83], [-2.683, 6.095, 12.836], [-2.646, 3.301, 12.83], [-0.107, 1.58, 12.889], [-0.021, 4.223, 12.873], [-1.505, 2.468, 14.925], [1.145, 3.328, 14.926], [-1.417, 5.076, 14.93], [-3.864, 4.094, 14.928], [-2.692, 6.095, 17.015], [-2.649, 3.301, 17.023], [-0.109, 1.578, 16.965], [-0.018, 4.217, 16.988]]}, "structure_relaxed_in_r2scan": {"lattice_angstrom": [[2.518, 3.561, 0.0], [-5.035, 3.561, 0.0], [1.231, -1.782, 29.864]], "species": ["Hf", "Ni", "Ga", "Ni", "Ga", "Ni", "Hf", "Ni", "C", "C", "C", "C", "C", "C", "C", "C", "C", "C", "C", "C", "C", "C", "C", "C", "C", "C", "C", "C", "C", "C", "C", "C", "C", "C", "C", "C", "C", "C", "C", "C", "C", "C", "C", "C", "C", "C", "C", "C", "C", "C", "C", "C", "C", "C", "C", "C", "C", "C", "C", "C", "C", "C", "C", "C", "C", "C", "C", "C", "C", "C", "C", "C", "C", "C", "C", "C", "C", "C", "C", "C", "Ni", "Hf", "Ni", "Ga", "Ni", "Ga", "Ni", "Hf", "Ni", "Ga", "Hf", "Ni", "Ni", "Ga", "Hf", "Ni", "Ni", "Ga", "Hf", "Ni"], "cartesian_positions_angstrom": [[-2.64, 6.828, -10.798], [-0.075, 2.458, -10.783], [-0.07, 5.077, -10.693], [-2.663, 4.064, -10.792], [-3.904, 4.962, -8.879], [-1.382, 6.137, -8.667], [-1.299, 3.347, -8.651], [1.281, 3.898, -8.408], [-1.238, 1.777, -6.947], [-1.274, 5.354, -6.889], [-2.538, 2.609, -6.888], [1.267, 1.819, -6.889], [0.045, 2.68, -6.882], [-2.516, 6.18, -6.856], [-3.771, 4.438, -5.676], [-1.261, 4.416, -5.674], [-2.521, 3.553, -5.678], [0.008, 0.024, -5.682], [1.268, 4.457, -5.664], [0.008, 3.571, -5.657], [-1.261, 5.338, -4.409], [1.265, 1.782, -4.409], [-2.526, 2.668, -4.405], [-2.512, 6.23, -4.409], [-1.258, 1.795, -4.407], [0.008, 2.676, -4.399], [-2.518, 3.561, -3.147], [-1.259, 4.451, -3.147], [-2.518, 7.121, -3.147], [-3.777, 4.451, -3.147], [0.0, 3.561, -3.147], [-1.259, 0.89, -3.147], [-1.259, 5.341, -1.888], [-2.518, 2.67, -1.888], [-3.777, 5.341, -1.888], [-2.518, 6.231, -1.888], [-1.259, 1.78, -1.888], [0.0, 2.67, -1.888], [-2.518, 3.561, -0.629], [-1.259, 4.451, -0.629], [-2.518, 7.121, -0.629], [-3.777, 4.451, -0.629], [0.0, 3.561, -0.629], [1.259, 4.451, -0.629], [-1.259, 5.341, 0.629], [-2.518, 2.67, 0.629], [-3.777, 5.341, 0.629], [-2.518, 6.231, 0.629], [-1.259, 1.78, 0.629], [0.0, 2.67, 0.629], [-2.518, 3.561, 1.888], [-1.259, 4.451, 1.888], [-2.518, 7.121, 1.888], [-3.777, 4.451, 1.888], [0.0, 3.561, 1.888], [1.259, 4.451, 1.888], [-1.259, 5.341, 3.147], [-2.518, 2.67, 3.147], [-3.777, 5.341, 3.147], [-2.518, 6.231, 3.147], [-1.259, 1.78, 3.147], [0.0, 2.67, 3.147], [-3.774, 4.459, 4.401], [-2.521, 3.563, 4.407], [-1.259, 4.446, 4.406], [0.004, 0.007, 4.408], [-0.004, 3.559, 4.411], [1.255, 4.444, 4.407], [1.255, 1.801, 5.652], [-2.511, 6.235, 5.668], [-0.018, 2.639, 5.676], [-1.254, 5.365, 5.676], [-2.521, 2.665, 5.678], [-1.277, 1.77, 5.68], [-3.74, 4.469, 6.879], [-1.258, 4.409, 6.856], [-2.513, 3.614, 6.886], [1.226, 4.392, 6.892], [-0.026, 3.576, 6.89], [-5.024, 3.565, 6.944], [-2.51, 5.685, 8.406], [-0.053, 1.57, 8.651], [-0.136, 4.361, 8.667], [-2.659, 3.186, 8.877], [-1.422, 2.285, 10.791], [1.171, 3.299, 10.694], [-3.867, 4.241, 10.784], [-1.398, 5.05, 10.797], [-2.656, 6.076, 12.836], [-2.618, 3.302, 12.835], [-0.077, 1.562, 12.87], [-0.012, 4.204, 12.863], [-1.435, 2.467, 14.93], [1.168, 3.331, 14.932], [-1.383, 5.082, 14.933], [-3.839, 4.112, 14.934], [-2.661, 6.079, 17.026], [-2.622, 3.3, 17.029], [-0.082, 1.563, 16.995], [-0.015, 4.203, 17.004]]}}], "notes_on_the_results": {"notes": ["the search could add or remove atoms at the chemical potentials given, as if from a reservoir, and the interface energy includes what that gained; had the two crystals been their only source, with pure elements left over, the same cells would give 3.70 J/m², or less if those elements reacted in turn"]}, "run_times": ["structure search with the learned potential PET-MAD, 2 runs (100 to 198 atoms): 674 to 1,162 s each on 16 vCPUs (AMD EPYC).", "r²SCAN relaxation in our DFT code, 2 runs (100 to 198 atoms): 263 to 684 s each on 16 vCPUs (AMD EPYC, Intel Xeon).", "r²SCAN single point in our DFT code (198 atoms): 459 s on 16 vCPUs (AMD EPYC).", "r²SCAN single point in our DFT code (100 atoms): 46 s on 16 vCPUs (AMD EPYC)."]}